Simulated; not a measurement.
{"material": "amorphous Zr₄₇Hf₄₀Sc₁₃ oxide", "family": "amorphous high-κ oxides", "design": {"base": "Zr", "second": "Hf", "second_percent": 40, "third": "Sc", "third_percent": 13, "fourth": null, "fourth_percent": 0, "nitrogen": 0}, "nominal_atomic_percent": {"Hf": 13.63, "O": 65.93, "Sc": 4.43, "Zr": 16.01}, "method": "One cell of this glass, which learned potentials quenched from the melt and DFT then relaxed. One cell's values scatter about the glass's. Springs kept the hot anions from pairing. So fast a quench leaves more disorder than a real glass has, and the composition may really crystallise or unmix. VASP then calculated the cells in r²SCAN+rVV10 at one k-point, without spin. A cell counts as relaxed if no force is over 0.15 eV/Å. A learned potential proposes how the ions follow a strain or a field, and directions in which it slides are pinned. That can leave one cell's modulus a fifth too high. The moduli are Voigt's averages, an upper bound. Neighbours are counted within 1.32 times the cation's usual distance to its three nearest anions, and their means are over the cations. The mean bond length averages each kind of bond's median. The formation energy is from the elements' crystals and molecules, whose runs had their own cutoff and k-meshes, with no correction. The electrons' responses are plain r²SCAN's. The spectrum is of independent electrons on a finer mesh, with the empty bands raised by HSE06's shift. Tauc's line is fitted where α is 30,000 to 200,000 per cm, and no gap is given where it ends well below the cells' lowest transitions. The index is at 633 nm, from ε∞ in a finite field, with that spectrum's dispersion.", "check_against_measurements": {"summary": "Against measurements on dense films and bulk glasses of oxides and oxynitrides, this method's mean error, and its root-mean-square error in a change, were: density 1% low and 5% (45 cases); Young's modulus 18% low and 21% (29 cases); index 1% high and 3% (34 cases); dielectric constant κ 3% low and 37% (76 cases); Tauc gap 13% low and 23% (31 cases, and 1 with no value). Over amorphous materials of all sorts, they were 1% high and 2% for 50 bond lengths, and 1% high and 13% for 53 coordination numbers. No formation energy or thermal conductivity was compared.", "properties": {"density": {"bar": "met", "least_change_taken_as_resolved": "12%"}, "Young's modulus": {"bar": "missed, with an error in a change of 21% (23% among films), against a bar of 11% and 64% for predicting no change", "least_change_taken_as_resolved": "26%"}, "refractive index": {"bar": "missed, with an error in a change of 4.1% among films, against a bar of 3.5% and 19% for predicting no change", "least_change_taken_as_resolved": "7%"}, "dielectric constant κ": {"bar": "missed, with an error in a change of 37% (45% among films), against a bar of 15% and 90% for predicting no change", "least_change_taken_as_resolved": "57%"}, "Tauc gap": {"bar": "missed, with an error in a change of 23%, against a bar of 9% and 39% for predicting no change", "least_change_taken_as_resolved": "26%"}, "mean bond length": {"bar": "missed, with an error in a change of 2.7% among films, against a bar of 2% and 22% for predicting no change", "least_change_taken_as_resolved": "4%"}, "mean coordination number": {"bar": "missed, with an error in a change of 13% (15% among films), against a bar of 10% and 69% for predicting no change", "least_change_taken_as_resolved": "17%"}}}, "known_limit": "In the comparison with measurements, five of nine films with much La or Zr had a calculated κ of 1.6 to 1.8 times the measured one, though two of LaLuO₃ had a third too little. So a rise in κ that comes from adding either may not be real.", "atoms_in_the_cell": {"Hf": 13, "O": 64, "Sc": 4, "Zr": 16}, "density_g_per_cm3": 7.127, "youngs_modulus_gpa": 153.02, "mean_coordination": 6.636, "mean_bond_length_angstrom": 2.124, "formation_energy_ev_per_atom": -3.714, "static_dielectric_constant": 24.259, "refractive_index": 2.174, "tauc_gap_ev": 5.045, "bulk_modulus_gpa": 143.617, "shear_modulus_gpa": 57.856, "electronic_dielectric_constant": 4.574, "hse06_gap_between_levels_at_gamma_ev": 4.879, "failures": [], "structure_from_the_learned_potential": {"cubic_cell_side_angstrom": 10.532, "positions_angstrom": {"Hf": [[5.483, 8.912, 3.878], [4.172, 9.955, 6.887], [5.352, 2.94, 5.283], [6.223, 5.469, 0.092], [9.677, 5.482, 10.482], [8.973, 7.587, 7.921], [8.091, 3.297, 1.606], [0.547, 8.499, 1.045], [5.934, 9.049, 9.631], [3.119, 4.258, 0.503], [2.083, 2.95, 4.911], [4.539, 2.109, 8.406], [7.586, 4.397, 7.974]], "O": [[1.745, 5.851, 4.577], [3.636, 4.159, 5.487], [6.98, 1.67, 5.362], [4.776, 8.181, 7.949], [8.571, 8.71, 6.045], [10.449, 6.549, 1.59], [10.228, 7.223, 9.576], [5.662, 4.63, 3.857], [9.875, 4.403, 8.452], [6.864, 1.716, 2.056], [0.949, 1.726, 10.144], [7.995, 3.767, 3.601], [8.327, 6.043, 6.715], [2.187, 8.36, 2.332], [5.93, 7.471, 0.341], [9.474, 9.574, 0.286], [4.047, 9.312, 0.041], [7.539, 3.601, 10.084], [1.381, 0.208, 1.802], [9.541, 6.106, 4.317], [2.235, 9.135, 7.134], [8.032, 6.067, 9.302], [0.307, 6.941, 6.854], [4.474, 10.348, 2.724], [7.908, 5.35, 1.29], [1.16, 4.477, 10.363], [4.107, 5.856, 10.396], [4.137, 2.388, 3.74], [10.245, 9.301, 7.937], [5.784, 5.226, 8.653], [0.569, 1.403, 7.704], [8.653, 3.706, 6.229], [7.342, 9.565, 3.305], [1.69, 3.356, 2.918], [1.361, 3.801, 6.714], [10.02, 3.933, 1.596], [7.014, 7.229, 4.216], [2.003, 7.346, 10.524], [4.652, 7.292, 2.903], [8.398, 0.864, 8.328], [5.154, 3.905, 1.151], [0.815, 8.887, 4.848], [3.192, 0.563, 8.481], [0.065, 3.679, 4.609], [7.454, 8.769, 8.317], [3.159, 3.455, 9.009], [6.392, 2.697, 8.009], [2.712, 5.531, 2.128], [2.938, 2.184, 1.08], [6.17, 4.679, 6.288], [6.953, 10.276, 0.269], [5.878, 9.627, 5.747], [4.186, 6.816, 5.47], [2.641, 6.507, 7.603], [3.535, 9.194, 4.963], [9.78, 9.071, 2.658], [1.323, 9.632, 9.922], [8.982, 1.634, 0.444], [4.974, 1.493, 10.307], [4.229, 1.614, 6.393], [9.519, 1.544, 2.882], [9.318, 0.544, 5.677], [5.749, 0.155, 8.144], [1.689, 0.998, 4.944]], "Sc": [[1.44, 7.903, 8.69], [10.094, 0.323, 9.363], [7.161, 1.539, 9.707], [2.303, 9.974, 3.519]], "Zr": [[1.079, 3.21, 8.636], [0.645, 2.088, 1.615], [2.785, 0.388, 10.426], [7.547, 10.412, 6.755], [0.582, 5.211, 2.972], [3.937, 5.574, 3.85], [4.548, 6.247, 7.4], [8.881, 8.168, 4.182], [2.128, 7.558, 5.724], [0.561, 10.4, 6.404], [4.879, 1.778, 1.965], [8.406, 10.486, 1.751], [10.302, 5.04, 6.23], [7.414, 5.362, 4.767], [3.685, 7.524, 1.039], [8.873, 2.28, 4.742]]}}, "structure_relaxed_by_dft": {"cubic_cell_side_angstrom": 10.511, "positions_angstrom": {"Hf": [[5.493, 8.881, 3.875], [4.132, 9.942, 6.857], [5.379, 2.936, 5.233], [6.233, 5.497, 0.076], [9.642, 5.437, 10.475], [8.93, 7.562, 7.921], [8.055, 3.304, 1.64], [0.494, 8.424, 1.005], [5.902, 9.067, 9.616], [3.155, 4.258, 0.48], [2.118, 2.918, 4.906], [4.534, 2.101, 8.373], [7.604, 4.371, 7.966]], "O": [[1.748, 5.851, 4.575], [3.656, 4.161, 5.461], [6.982, 1.665, 5.384], [4.732, 8.186, 7.926], [8.523, 8.66, 6.064], [10.413, 6.513, 1.587], [10.194, 7.209, 9.593], [5.66, 4.642, 3.83], [9.903, 4.441, 8.458], [6.854, 1.708, 2.037], [0.965, 1.691, 10.088], [7.959, 3.73, 3.639], [8.313, 6.009, 6.704], [2.136, 8.34, 2.296], [5.923, 7.491, 0.343], [9.427, 9.542, 0.274], [4.005, 9.288, 0.014], [7.629, 3.636, 10.065], [1.401, 0.274, 1.8], [9.522, 6.098, 4.311], [2.201, 9.123, 7.111], [8.017, 6.064, 9.296], [0.296, 6.936, 6.864], [4.482, 10.303, 2.688], [7.869, 5.356, 1.328], [1.147, 4.352, 10.427], [4.123, 5.867, 10.333], [4.134, 2.374, 3.711], [10.204, 9.273, 7.937], [5.81, 5.23, 8.61], [0.508, 1.414, 7.668], [8.709, 3.647, 6.283], [7.355, 9.565, 3.325], [1.704, 3.347, 2.928], [1.386, 3.781, 6.696], [9.968, 3.953, 1.65], [7.005, 7.24, 4.205], [1.995, 7.288, 10.478], [4.628, 7.289, 2.891], [8.358, 0.84, 8.335], [5.179, 3.906, 1.099], [0.753, 8.839, 4.836], [3.155, 0.58, 8.441], [0.082, 3.675, 4.601], [7.414, 8.748, 8.318], [3.168, 3.472, 8.973], [6.395, 2.695, 8.047], [2.719, 5.522, 2.102], [2.943, 2.208, 1.061], [6.212, 4.607, 6.255], [6.937, 10.275, 0.278], [5.842, 9.622, 5.727], [4.191, 6.815, 5.47], [2.621, 6.493, 7.586], [3.495, 9.164, 4.933], [9.793, 9.078, 2.641], [1.303, 9.589, 9.91], [8.987, 1.644, 0.44], [4.953, 1.469, 10.275], [4.211, 1.642, 6.358], [9.506, 1.571, 2.868], [9.275, 0.482, 5.627], [5.704, 0.167, 8.114], [1.671, 0.972, 4.95]], "Sc": [[1.413, 7.875, 8.664], [10.057, 0.308, 9.356], [7.159, 1.562, 9.719], [2.229, 9.938, 3.497]], "Zr": [[1.083, 3.195, 8.612], [0.653, 2.144, 1.568], [2.752, 0.385, 10.398], [7.511, 10.38, 6.744], [0.595, 5.197, 2.977], [3.933, 5.575, 3.837], [4.533, 6.242, 7.401], [8.915, 8.188, 4.19], [2.114, 7.543, 5.713], [0.539, 10.374, 6.401], [4.861, 1.722, 1.942], [8.405, 10.478, 1.761], [10.298, 5.029, 6.223], [7.411, 5.38, 4.746], [3.666, 7.512, 1.025], [8.895, 2.271, 4.758]]}}, "run_times": ["melt and quench on the learned potential PET-MAD-S 1.6 (with VASP's single points, to correct its pressure), 6 runs (97 to 102 atoms): 8,194 to 12,671 s each on 4 vCPUs (AMD EPYC).", "r²SCAN+rVV10 relaxation in VASP, 6 runs (97 to 102 atoms): 591 to 2,123 s each on 16 vCPUs (AMD EPYC, Intel Xeon).", "r²SCAN response to a field in VASP, 4 runs (97 to 102 atoms): 1,124 to 5,364 s each on 16 vCPUs (AMD EPYC, Intel Xeon).", "r²SCAN+rVV10 force constants in VASP, 4 runs (97 to 102 atoms): 554 to 2,565 s each on 16 vCPUs (AMD EPYC, Intel Xeon).", "r²SCAN+rVV10 elastic constants in VASP, 6 runs (97 to 102 atoms): 1,121 to 1,896 s each on 16 vCPUs (AMD EPYC, Intel Xeon).", "HSE06 levels in VASP, 4 runs (97 to 102 atoms): 191 to 422 s each on 16 vCPUs (AMD EPYC, Intel Xeon).", "r²SCAN optical spectrum in VASP, 4 runs (97 to 102 atoms): 571 to 1,527 s each on 16 vCPUs (AMD EPYC, Intel Xeon)."]}